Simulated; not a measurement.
{"formula": "WMoSe4", "space_group": "P-3m1", "property": "electronic permittivity and Born charges", "method": {"name": "HSE06 perturbation theory, with the ions held, on the structure from r²SCAN+rVV10", "program": "dft", "known_error": "In our tests of HSE06 on 19 crystals without moments, the electronic permittivity was typically 2% from the measured one, and at worst 35% too low."}, "notes": ["Those differ slightly, which adds to the error of any difference between the runs, and can by itself fail a check.", "The indices and the reflectance, at normal incidence, hold well below the gap and above the vibrations, and the polarisability is by Clausius and Mossotti's relation. A single permittivity is a mean over directions, and the single index and the reflectance follow from the mean electronic permittivity. The principal indices are listed lowest first, and the birefringence is their spread.", "Tensors have x along a and y in the plane of a and b, and a Born tensor is that of the atom at its site's listed position, with a row for each direction of the field. An element's sites are numbered in the structure's order.", "The structure's stability wasn't tested in HSE06.", "The values leave out spin–orbit coupling."], "caution": "Some of these results are doubtful; see the notes after them.", "structure": {"cell": {"a": 3.303, "c": 26.241}, "sites": [["W", "2d", "1/3", "2/3", 0.1252], ["Mo", "2d", "1/3", "2/3", 0.6247], ["Se", "2d", "1/3", "2/3", 0.3121], ["Se", "2d", "1/3", "2/3", 0.4384], ["Se", "2d", "1/3", "2/3", 0.8113], ["Se", "2d", "1/3", "2/3", 0.9382]], "relaxed_in": "r²SCAN+rVV10", "starting_structure": "a calculated one from the Alexandria database"}, "values": {"electronic_permittivity": 11.9, "refractive_index": 3.45, "principal_refractive_indices": [2.503, 3.843, 3.843], "birefringence": 1.34, "reflectance_below_the_gap": 0.304, "electronic_polarisability_Å3_per_formula_unit": 23.2, "electronic_permittivity_tensor": [[14.8, 0, 0], [0, 14.8, 0], [0, 0, 6.26]], "born_charges_e": [{"site": "W", "mean": -1.02, "tensor": [[-1.22, 0, 0], [0, -1.22, 0], [0, 0, -0.63]]}, {"site": "Mo", "mean": -1.44, "tensor": [[-1.8, 0, 0], [0, -1.8, 0], [0, 0, -0.74]]}, {"site": "Se1", "mean": 0.73, "tensor": [[0.9, 0, 0], [0, 0.9, 0], [0, 0, 0.39]]}, {"site": "Se2", "mean": 0.72, "tensor": [[0.9, 0, 0], [0, 0.9, 0], [0, 0, 0.37]]}, {"site": "Se3", "mean": 0.51, "tensor": [[0.61, 0, 0], [0, 0.61, 0], [0, 0, 0.3]]}, {"site": "Se4", "mean": 0.51, "tensor": [[0.61, 0, 0], [0, 0.61, 0], [0, 0, 0.31]]}]}, "ground_state": {"method": "r²SCAN+rVV10", "program": "dft", "energy_above_hull_meV_per_atom": 1, "magnetic_order": "none"}, "notes_on_the_results": {"notes": ["The field's k-mesh was a little too coarse. So HSE06's response is corrected by two thirds of the change that r²SCAN shows from that mesh to a converged one, since HSE06's electronic permittivity changed by about that share in our tests. Uncorrected, the mean electronic permittivity is 11.82.", "Where the gap without exact exchange is narrow or closed, as it is here, HSE06's electronic permittivity can be far off.", "The remaining notes are on the crystal's structure and ground state.", "At its size, the gap in r²SCAN+rVV10 is typically 20 to 40% too narrow, by our tests, and can be under half the real one."]}, "run_times": {"this_property": ["HSE06 single point (12 atoms, 49 k-points): 20 s on 16 vCPUs (AMD EPYC).", "HSE06 DFPT permittivity and Born charges with their ground state (12 atoms, 49 k-points): 6.2 min on 32 vCPUs (AMD EPYC).", "r²SCAN DFPT permittivity and Born charges with their ground state (12 atoms, 49 k-points): 36 s on 16 vCPUs (AMD EPYC).", "r²SCAN DFPT permittivity and Born charges with their ground state (12 atoms, 144 k-points, 144-point k-mesh for the density and further k-points of its own for the field's response): 42 s on 16 vCPUs (AMD EPYC).", "Together these used 3.7 vCPU-hours."]}}